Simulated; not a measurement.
{"formula": "InSnF3", "space_group": "P2_1/m", "property": "effective masses", "method": {"name": "r²SCAN+rVV10 without spin–orbit coupling or phonons, as the bare bands' conductivity masses, averaged over each edge's carriers at 300 K", "program": "The DFT code and BoltzTraP2 26.3.1", "known_error": "In our tests against HSE06 with spin–orbit coupling, r²SCAN's mean masses were 8% off for the electrons of 12 semiconductors and 13% off for the holes of nine, which were mostly too light."}, "notes": ["The layers lie in the ab plane.", "A carrier's mass is the harmonic mean over directions.", "The distance to the next band is the least at one k-point, among the states within 0.1 eV of the edge.", "Spin–orbit coupling on its heavy atoms can change the masses markedly.", "Coordinates of k are in the reciprocal axes of the conventional cell.", "The remaining notes are on the crystal's structure and ground state.", "The gap of a halide in r²SCAN+rVV10 is typically 25 to 35% too narrow, by our tests."], "caution": "Some of these results are doubtful; see the notes after them.", "structure": {"cell": {"a": 4.388, "b": 5.875, "c": 7.453, "beta": 107.75}, "sites": [["In", "2e", 0.1216, 0.25, -0.0637], ["Sn", "2e", 0.7126, 0.25, 0.42], ["F", "2e", 0.1767, 0.25, 0.3507], ["F", "4f", 0.4078, 0.5132, 0.7939]], "relaxed_in": "r²SCAN+rVV10", "starting_structure": "a calculated one from the Alexandria database"}, "values": {"electron_mass_mₑ": 1.1, "electron_masses_by_direction_mₑ": {"normal to the ab plane": 0.8, "along a": 1.3, "along b": 1.5}, "electron_mass_within_layers_mₑ": 1.4, "electron_density_of_states_mass_mₑ": 1.6, "effective_density_of_conduction_states_at_300_K_per_cm3": 4.9e+19, "conduction_bottom_at": "near k = (0, 0.07, 0)", "distance_to_the_next_conduction_band_eV": 0.94, "hole_mass_mₑ": 0.57, "hole_masses_by_direction_mₑ": {"along b": 0.26, "at 6° from c": 0.71, "at 6° from the normal to the bc plane": 8.8}, "hole_mass_within_layers_mₑ": 0.49, "hole_density_of_states_mass_mₑ": 2.1, "effective_density_of_valence_states_at_300_K_per_cm3": 7.5e+19, "valence_top_at": "near k = (0.27, 0, −0.4)", "distance_to_the_next_valence_band_eV": 1.53}, "ground_state": {"method": "r²SCAN+rVV10", "program": "dft", "energy_above_hull_meV_per_atom": 106, "magnetic_order": "none"}, "notes_on_the_results": {"notes": ["HSE06 puts the valence top at zone-boundary point k = (0, 0, 0.5), so the holes' masses may differ from these.", "The remaining notes are on the crystal's structure and ground state.", "The crystal's relaxation moved far from the starting structure."]}, "run_times": {"this_property": ["r²SCAN+rVV10 single point with band energies, 5 runs (10 atoms, 48 k-points): from 7 s (bands at 96 k-points) to 16 s (bands at 284 k-points) on 16 vCPUs (AMD EPYC), summing to 53 s.", "r²SCAN+rVV10 single point with band energies (10 atoms, 48 k-points, bands at 2 k-points): 7 s on 4 vCPUs (AMD EPYC).", "BoltzTraP2, band interpolation and Boltzmann transport (10 atoms, 3 bands, 597 irreducible k-points): 5 s on 4 vCPUs (AMD EPYC).", "Together these used 15 vCPU-minutes."]}}